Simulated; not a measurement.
{"formula": "CoTiTe2", "space_group": "Cmce", "property": "Bader charges", "method": {"name": "r²SCAN+rVV10, with Bader's analysis of the density", "program": "our DFT code", "known_error": "In our tests on over 100 crystals, our DFT code's and VASP's mean charges of an element differed by 0.01 e in the median, and by about 0.3 e at most, in perchlorates, where our DFT code's match a calculation with all the electrons."}, "notes": ["Sites are numbered by element in the order of the structure's list, and are given only where an element's atoms differ by 0.05 e or more.", "A Bader charge is not an oxidation state: in a salt it's usually smaller, and in an alloy it also counts how the atoms share the space.", "Our own script averages the atoms' charges, and gives any maximum of the density on a bond between two like atoms of a non-metal or metalloid to those atoms.", "Electrons between the atoms, as in an electride, count as an atom's unless the density has a maximum there.", "The values leave out spin–orbit coupling.", "The remaining notes are on the crystal's structure and ground state.", "r²SCAN+rVV10 can give a metal moments that are too large, or that the real one lacks, and can choose the wrong order.", "r²SCAN puts the magnetic metals Cr, Fe and Co too low in energy beside many of their compounds, so this crystal's energy above the hull may be too high."], "caution": "The crystal's structure or ground state is in some doubt; see the notes after the results.", "values": {"mean_charges_e": {"Co": -0.25, "Ti": 1.38, "Te": -0.57}, "charges_of_unlike_sites_e": {"Te1": -0.53, "Te2": -0.6}, "mean_basin_volumes_Å3": {"Co": 13.1, "Ti": 10.7, "Te": 33.4}}, "structure": {"cell": {"a": 7.8, "b": 14.687, "c": 6.33}, "sites": [["Co", "8f", 0, 0.0581, 0.147], ["Ti", "8d", 0.2842, 0, 0], ["Te", "8e", 0.25, 0.158, 0.25], ["Te", "8f", 0, 0.1069, 0.7544]], "relaxed_in": "r²SCAN+rVV10", "starting_structure": "a calculated one, made by putting other elements into a structure from the Materials Project or the Crystallography Open Database and relaxing it with the learned potential PET-OMat"}, "ground_state": {"method": "r²SCAN+rVV10", "program": "our DFT code", "energy_above_hull_meV_per_atom": 72, "magnetic_order": "ferrimagnetic", "kind_of_order_is_decided_in_this_method": false}, "notes_on_the_results": {"notes": ["The remaining notes are on the crystal's structure and ground state.", "Another structure of this formula, one from our own calculations in space group P3m1, lies 47 meV per atom below the crystal.", "The magnetic order is undecided, since the lowest states are too close to rank with confidence."]}, "run_times": {"this_property": ["Our DFT code, r²SCAN+rVV10 single point with Bader charges (16 atoms, 280 k-points, spin-polarised): 1.8 min on 16 vCPUs (Intel Xeon)."]}}